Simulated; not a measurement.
{"formula": "InGaP2", "space_group": "I-42d", "property": "point defect", "of": {"defect": "C on P's site"}, "method": {"name": "HSE06 supercell at one k-point, with the atoms held where r²SCAN left them after a search in PBEsol, and corrected for its size", "program": "VASP 6.6.1, with our DFT code for the band gap and the permittivities, and pydefect 0.10.1 for the correction", "known_error": "Only two deep acceptors' levels were checked, which were 0.06 and 0.13 eV deeper than measured."}, "notes": ["Charges from +1 to −1 were calculated, in a supercell of 48 atoms whose images lie 10.6 Å apart. There, at one mean-value k-point, away from Γ, VASP relaxed eight defect structures with PBEsol, and then, with r²SCAN, the best at each charge that the defect held. A relaxation stops, often at its first step in the second functional, once it is predicted to gain under 4 meV more in the first or 8 meV in the second, and that gain is counted. One that runs out of steps may have up to 50 meV left. The size correction (after Kumagai and Oba) uses a static permittivity of 12.1 to 12.2 by axis.", "Only the nearest neighbours are listed, so longer bonds may be left out.", "A shallow level's depth isn't the hybrid's own, since the model takes its mass and permittivity from the study in r²SCAN.", "The remaining notes are on the crystal's structure and ground state.", "The gap in r²SCAN is typically 20 to 30% too narrow, by our tests."], "caution": "Some of these results are doubtful; see the notes after them.", "values": {"host_band_gap_eV": 1.97, "stable_charges": [0, -1], "transition_levels": [{"charges": "0/-1", "above_valence_band_eV": 0.04, "below_conduction_band_eV": 1.93, "kind": "shallow acceptor"}]}, "structure": {"cell": {"a": 5.69, "c": 11.279}, "sites": [["In", "4a", 0, 0, 0], ["Ga", "4b", 0, 0, 0.5], ["P", "8d", 0.2771, 0.25, 0.125]], "relaxed_in": "r²SCAN", "starting_structure": "a calculated one from the Alexandria database"}, "ground_state": {"method": "r²SCAN", "program": "our DFT code", "energy_above_hull_meV_per_atom": 12, "magnetic_order": "none"}, "notes_on_the_results": {"notes": ["VASP then ran HSE06 on two of the defect's structures and on the perfect cell, with the atoms held. Those are the states that were stable in r²SCAN or might become so, and the hybrid hasn't tested any other charge. The valence-band top is the perfect cell's highest level, moved by r²SCAN's step from its k-point to the true top, and the gap of 2.0 eV is HSE06's by our DFT code.", "As the Fermi level rises through the gap, the defect's charge goes from 0 to −1. (0/−1) is shallow: no deeper state of its hole was found, and a hydrogen-like model with a calculated band mass of 0.44 free-electron masses binds it by roughly 0.04 eV. No positive state was found to be stable in the gap.", "Counting from the valence-band top, the study from r²SCAN's energies, in the same gap, has (0/−1) shallow, about 0.04 eV from the valence-band top by a hydrogen-like model.", "At a charge of −1, it has 2 Ga at 2.02 Å and 2 In at 2.24 Å, where P had 2 Ga at 2.37 Å and 2 In at 2.55 Å.", "In HSE06 some of the charge is in a band at a charge of 0, so that state is left out.", "These further numbers aren't settled. A state at a charge of 0 isn't counted, since some of the charge is in a band. If it is counted, then by HSE06's own states, at 0 and −1, (0/−1) lies 0.16 eV above the valence-band top. The energy of so spread a hole depends on the cell. At its one k-point, the perfect crystal's highest filled level lies 0.17 eV below the valence-band top, and the hole gains up to 0.12 eV by exchange with itself.", "The remaining notes are on the crystal's structure and ground state.", "Learned potentials relaxed some other structures of this formula and put them higher, and DFT didn't calculate them, so one may still be lower."]}, "run_times": {"this_property": ["Our DFT code, r²SCAN single point (8 atoms, 75 k-points): 7 s on 4 vCPUs (AMD EPYC).", "Our DFT code, HSE06 single point with band energies (8 atoms, 75 k-points, bands at 3 k-points): 41 s on 16 vCPUs (Intel Xeon).", "Our DFT code, r²SCAN single point with band energies (8 atoms, 5×5×5 k-mesh, bands at 4 k-points): 5 s on 4 vCPUs (AMD EPYC).", "Our DFT code, r²SCAN DFPT Γ-point phonons, permittivity and Born charges with their ground state (8 atoms, 75 k-points, 8×8×8 k-mesh for the density and further k-points of its own for the field's response): 34 s on 16 vCPUs (AMD EPYC).", "pydefect, finite-size charge corrections, 8 runs: 2 to 3 s each on 4 vCPUs, summing to 17 s.", "Its runs, timed or not, include those on the perfect crystal, and the semilocal search for the defect's structures."]}}